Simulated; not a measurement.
{"formula": "C16H16O7", "space_group": "Fdd2", "property": "refractive index and optical absorption", "method": {"name": "r²SCAN+rVV10 by independent particles, moved to HSE06's gap, without excitons, local fields, phonons or spin–orbit coupling", "program": "dft", "known_error": "In our tests on three crystals of molecules or rare-gas atoms the refractive index was 6 to 9% too high, partly because their relaxed cells are denser than the measured ones."}, "notes": ["The onsets rest on HSE06's gap, which is too narrow in such crystals, and leave out excitons, which lower a real edge and so take back much of that error, or reverse it. In our two tests, that gap lay 0.3 and 0.4 eV above the measured edge of absorption.", "The remaining notes are on the crystal's structure and ground state.", "In a crystal of molecules, the gap in r²SCAN+rVV10 was typically 35 to 45% narrower than by G₀W₀ in our tests."], "structure": {"cell": {"a": 5.751, "b": 41.629, "c": 11.213}, "sites": [["C", "16b", 0.0246, 0.1917, 0.001], ["C", "16b", 0.0532, 0.1401, 0.75], ["C", "16b", 0.0497, 0.2555, 0.5554], ["C", "16b", 0.0575, 0.4382, 0.0597], ["C", "16b", 0.073, 0.3086, 0.2931], ["C", "16b", 0.0933, 0.0459, 0.1631], ["C", "16b", 0.1104, 0.0927, 0.0151], ["C", "16b", 0.1145, 0.0091, 0.1772], ["H", "16b", 0.0526, 0.0444, 0.5145], ["H", "16b", 0.0103, 0.2494, 0.3634], ["H", "16b", 0.0106, 0.3312, 0.5448], ["H", "16b", 0.0778, 0.1152, 0.7265], ["H", "16b", 0.0662, 0.3988, 0.506], ["H", "16b", 0.0756, 0.2637, 0.071], ["H", "16b", 0.0814, 0.4458, 0.6859], ["H", "16b", 0.1211, 0.2923, 0.2209], ["O", "8a", 0, 0, 0.3771], ["O", "16b", -0.0059, 0.4072, 0.0141], ["O", "16b", 0.0132, 0.4395, 0.1839], ["O", "16b", 0.0533, 0.2151, 0.0904]], "relaxed_in": "r²SCAN+rVV10", "starting_structure": "a measured one from the Crystallography Open Database"}, "values": {"refractive_index_at_long_wavelengths": 1.63, "electronic_permittivity": 2.66, "refractive_index_at_589_nm": 1.65, "refractive_index_at_589_nm_by_polarisation": {"along a": 1.69, "along b": 1.65, "along c": 1.6}, "birefringence_at_long_wavelengths": 0.075, "birefringence_at_589_nm": 0.084, "abbe_number": 54, "onset_of_direct_absorption_at_1_per_μm_eV": 5.8, "onset_above_band_gap_eV": 0.0, "onset_of_direct_absorption_at_10_per_μm_eV": 5.96, "direct_absorption_at_589_nm_per_μm": 0, "efficiency_of_an_ideal_solar_cell_0.5_μm_thick_by_direct_absorption_percent": 0.0}, "ground_state": {"method": "r²SCAN+rVV10", "program": "dft", "energy_above_hull_meV_per_atom": 285, "magnetic_order": "none"}, "notes_on_the_results": {"notes": ["Every transition is moved up by 1.03 eV, which makes the least direct gap 5.80 eV, as in HSE06. That is also its band gap.", "The transition across r²SCAN+rVV10's least direct gap, at Γ, is weak: its Kane energy 2|p|²/m is 0.68 eV, as a mean over polarisations (1.5 along a, 0.54 along b and 0.00 along c). Several states lie at each end, and the Kane energy is summed over those at one end. The first transition at that point whose mean Kane energy is 1 eV or more lies 0.17 eV higher.", "Some polarisation reaches 1 per μm at 5.80 eV, and at 6.07 eV all of them do, a spread of 0.27 eV. By axis, it is first reached at 5.81 eV along a, 5.80 eV along b and 6.07 eV along c.", "Up to 13 eV, the mean ε₂, smoothed by 0.1 eV, has peaks of 2.9 at 6.2 eV and 0.38 at 7.2 eV."]}, "run_times": {"this_property": ["HSE06 single point with band energies (78 atoms, 15 k-points, bands at 4 k-points): 46 s on 32 vCPUs (Intel Xeon).", "r²SCAN+rVV10 single point with independent-particle optics (78 atoms, 36 k-points, 18-point k-mesh for the optics, 295 bands, k·p interpolation between the k-points): 86 s on 16 vCPUs (Intel Xeon).", "r²SCAN+rVV10 single point with independent-particle optics (78 atoms, 36 k-points, 1 k-point for the optics, 120 empty bands): 71 s on 16 vCPUs (Intel Xeon).", "Together these used 66 vCPU-minutes."]}}